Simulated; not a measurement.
{"formula": "K3InP2", "space_group": "Ibam", "property": "lattice thermal conductivity", "of": {"temperature_K": 300}, "method": {"name": "the phonons' Boltzmann equation with three-phonon, four-phonon and isotope scattering, and wave-like tunnelling between branches, on forces from r²SCAN+rVV10", "program": "The DFT code, phono3py 4.13 and FourPhonon 1.3, with our own scripts for the force constants", "known_error": "In our test of r²SCAN near 300 K on 44 crystals that are bonded in three dimensions, it lay typically 13% above single crystals' measured values and 50% above polycrystals', and one in ten was off by a factor of 2."}, "notes": ["The crystal is taken as perfectly ordered, and any mixing of its elements on one kind of site, as in a solid solution, would usually lower the conductivity, and greatly if their masses differ widely.", "The conductivity is a mean over directions, for the perfect lattice as it is at 0 K, whether or not that survives to this temperature.", "The force constants were fitted to the forces in 118 randomly displaced supercells, with Born charges found by perturbation theory with r²SCAN.", "The strongest bonds set the cubic forces' share, which says little of a loosely held atom.", "The carriers' medians are weighted by the heat that each mode carries, and that of the free path needn't be the product of the other two. These medians follow whichever modes still carry the heat, so more scattering can raise them.", "Branches are counted from the lowest at each wavevector.", "The phonons' mesh has 810 wavevectors, and a listed mode's share of the heat is that of all its equivalent wavevectors together. The modes nearest Γ also stand for the longer waves that the mesh misses, so their shares, and those of the lowest frequencies, depend on the mesh.", "Tunnelling between branches is in the conductivity, and is left out of the shares of the heat and of the medians. Tunnelling isn't calculated again for any figure in grains, with one isotope or without four-phonon scattering.", "The grains' walls are taken to scatter every phonon.", "Wavevectors q are in the reciprocal axes of the conventional cell.", "The remaining notes are on the crystal's structure and ground state.", "The gap in r²SCAN+rVV10 is typically 20 to 30% too narrow, by our tests."], "structure": {"cell": {"a": 7.574, "b": 14.449, "c": 6.754}, "sites": [["K", "4a", 0, 0, 0.25], ["K", "8j", 0.2068, 0.3174, 0], ["In", "4b", 0.5, 0, 0.25], ["P", "8j", 0.1905, 0.5982, 0]], "relaxed_in": "r²SCAN+rVV10", "starting_structure": "a calculated one from the Materials Project"}, "values": {"conductivity_W_per_m_K": 1.2, "conductivity_by_axis_W_per_m_K": {"a": 1.1, "b": 1.1, "c": 1.3}, "isotopically_pure_conductivity_W_per_m_K": 1.2, "conductivity_in_100_nm_grains_W_per_m_K": 0.91, "lattice_thermal_diffusivity_mm2_per_s": 0.9, "isochoric_heat_capacity_MJ_per_m3_K": 1.28, "heat_carriers": {"median_free_path_nm": 14, "median_speed_km_per_s": 1.8, "median_lifetime_ps": 7.4, "percent_of_heat_capacity_that_carries_half_the_heat": 1.1}, "frequency_below_which_heat_is_carried_cm-1": {"50%": 32, "90%": 122}, "percent_of_heat_by_frequency_cm-1": {"0 to 20": 26, "20 to 40": 34, "40 to 60": 14, "60 to 80": 6, "80 to 100": 5, "100 to 120": 4, "120 to 140": 3, "140 to 160": 2, "160 to 180": 0, "180 to 200": 1, "over 200": 4}, "percent_of_heat_by_branch": {"1": 24, "2": 26, "3": 20, "4": 3, "5": 2, "6": 2, "7 to 36": 23}, "modes_that_carry_the_most_heat": [{"branch": 3, "at": "q = (0, 1/5, 0)", "equivalent_wavevectors": 2, "frequency_cm-1": 17, "speed_km_per_s": 3.8, "lifetime_ps": 52, "percent_of_heat": 3.3}, {"branch": 3, "at": "q = (1/9, 1/5, 0)", "equivalent_wavevectors": 4, "frequency_cm-1": 25, "speed_km_per_s": 3.6, "lifetime_ps": 28, "percent_of_heat": 3.0}, {"branch": 2, "at": "q = (0, 1/5, 0)", "equivalent_wavevectors": 2, "frequency_cm-1": 11, "speed_km_per_s": 2.3, "lifetime_ps": 110, "percent_of_heat": 2.6}, {"branch": 2, "at": "q = (1/9, 0, 0)", "equivalent_wavevectors": 2, "frequency_cm-1": 11, "speed_km_per_s": 2.2, "lifetime_ps": 95, "percent_of_heat": 2.4}, {"branch": 3, "at": "q = (1/9, 0, 0)", "equivalent_wavevectors": 2, "frequency_cm-1": 16, "speed_km_per_s": 3.1, "lifetime_ps": 42, "percent_of_heat": 2.1}, {"branch": 3, "at": "q = (1/9, 1/5, 1/9)", "equivalent_wavevectors": 8, "frequency_cm-1": 32, "speed_km_per_s": 3.4, "lifetime_ps": 8.7, "percent_of_heat": 1.6}, {"branch": 1, "at": "q = (1/9, 0, 0)", "equivalent_wavevectors": 2, "frequency_cm-1": 11, "speed_km_per_s": 2.2, "lifetime_ps": 64, "percent_of_heat": 1.5}, {"branch": 1, "at": "q = (1/9, 1/5, 1/9)", "equivalent_wavevectors": 8, "frequency_cm-1": 16, "speed_km_per_s": 1.8, "lifetime_ps": 27, "percent_of_heat": 1.4}], "heat_capacity_weighted_anharmonic_linewidth_percent_of_frequency": 3.8, "cubic_forces_at_classical_thermal_displacements_percent_of_harmonic": 25, "four_phonon_percent_of_heat_carrying_phonons_scattering": 15, "tunnelling_percent_of_conductivity": 14}, "ground_state": {"method": "r²SCAN+rVV10", "program": "dft", "energy_above_hull_meV_per_atom": 0, "magnetic_order": "none"}, "notes_on_the_results": {"notes": ["The conductivity would be 18% higher without four-phonon scattering, and unchanged in the relaxation-time approximation.", "Our own correction for the longest sound waves, which phono3py's mesh samples poorly, gives 11% of the conductivity.", "A separate calculation of its harmonic spectrum, by frozen waves, found no imaginary mode at its own wavevectors."]}, "run_times": {"this_property": ["Drawing of randomly displaced supercells: 2 s on 4 vCPUs (AMD EPYC).", "r²SCAN+rVV10 single point, 122 runs: from 16 s (36 atoms, 2×2×2 k-mesh) to 88 s (60 atoms, 4 k-points) on 16 vCPUs, summing to 91 min.", "r²SCAN DFPT permittivity and Born charges with their ground state (12 atoms, 72 k-points, 288-point k-mesh for the field's response in a reduced basis): 5.9 min on 16 vCPUs (AMD EPYC).", "phono3py and FourPhonon, phonon Boltzmann transport with three-phonon scattering and randomly sampled four-phonon processes, after a fit of force constants to given forces (12 atoms, 810 three-phonon q-points): 6.5 min on 16 vCPUs (AMD EPYC).", "Together these used 28 vCPU-hours."]}}